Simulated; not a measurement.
{"formula": "CsIn2NpBr6", "space_group": "R3", "property": "electric field gradients and quadrupole couplings", "method": {"name": "r²SCAN+U (U = 1 eV on Np)", "program": "dft", "known_error": "In our tests on 74 crystals, none a known magnet or with a U, 83 quadrupole couplings lay typically 10% from the measured ones, but small ones can be far off, and in four salts with nearly degenerate d orbitals Fe's Mössbauer splittings were mostly 1.6 to 3 times too large."}, "notes": ["The gradients are for atoms at rest. Vzz is the tensor's principal value of largest size. A coupling is the size of eQVzz/h, for the isotope's tabulated quadrupole moment Q (Stone, IAEA, INDC(NDS)-0833, 2021). A site's number counts its element's sites in the structure's order.", "Spin–orbit coupling is left out, which can move the gradients at and beside In and Np. In our tests it moved some heavy elements' by next to nothing, and Bi's in Bi₂Se₃ by over half.", "The gradients are those of the magnetic state, whose order, uneven filling of the orbitals or slight distortion can give a site a gradient or an asymmetry that the structure's symmetry forbids. Where it makes a site's atoms differ, the largest is given. An NQR line leaves out the hyperfine field of that order, which would split it.", "The remaining notes are on the crystal's structure and ground state.", "The ground state's moments on neptunium are the spins alone, without the orbital moments that spin–orbit coupling brings. The real moments on neptunium, and their order, may be quite different, or they may vanish.", "r²SCAN+U can choose the wrong magnetic order, or give one to a crystal that really has none."], "caution": "Some of these results are doubtful; see the notes after them.", "structure": {"cell": {"a": 8.317, "c": 21.296}, "sites": [["Cs", "3a", 0, 0, 0], ["In", "3a", 0, 0, 0.207], ["In", "3a", 0, 0, 0.7219], ["Np", "3a", 0, 0, 0.5216], ["Br", "9b", 0.0585, 0.357, 0.1159], ["Br", "9b", 0.0939, 0.7153, 0.2797]], "relaxed_in": "r²SCAN+U (U = 1 eV on Np)", "starting_structure": "a calculated one from the Alexandria database"}, "values": {"sites": {"Cs": {"Vzz_1e21_V_per_m2": 3.73, "asymmetry": 0.0, "isotope": "133Cs", "quadrupole_coupling_size_MHz": 0.309, "highest_NQR_line_MHz": 0.066}, "In1": {"Vzz_1e21_V_per_m2": 1.0, "asymmetry": 0.0, "isotope": "115In", "quadrupole_coupling_size_MHz": 18.7, "highest_NQR_line_MHz": 3.12}, "In2": {"Vzz_1e21_V_per_m2": -1.93, "asymmetry": 0.0, "isotope": "115In", "quadrupole_coupling_size_MHz": 36.0, "highest_NQR_line_MHz": 6.0}, "Np": {"Vzz_1e21_V_per_m2": null}, "Br1": {"Vzz_1e21_V_per_m2": 6.23, "asymmetry": 0.88, "Vzz_axis": "towards a neighbouring Np", "isotope": "79Br", "quadrupole_coupling_size_MHz": 46.5, "highest_NQR_line_MHz": 26.0}, "Br2": {"Vzz_1e21_V_per_m2": -7.64, "asymmetry": 0.53, "Vzz_axis": "at 90° to its shortest bond (to Np)", "isotope": "79Br", "quadrupole_coupling_size_MHz": 57.0, "highest_NQR_line_MHz": 29.8}}}, "ground_state": {"method": "r²SCAN+U", "program": "dft", "energy_above_hull_meV_per_atom": 50, "magnetic_order": "ferromagnetic", "kind_of_order_is_decided_in_this_method": false}, "notes_on_the_results": {"notes": ["In 10²¹ V/m², Vzz comes out as −8.22 (asymmetry 0.00) at Np. That isn't given as a value, since the f shell may be partly filled, and this calculation can't be relied on for which of its orbitals are filled.", "By Löwdin's projections, Br1's p orbital along the axis of Vzz holds 1.74 electrons, and the two across it 1.83 each on average; Br2's p orbital along the axis of Vzz holds 1.85 electrons, and the two across it 1.76 each on average. These counts move charge from anions to cations, so they compare only between sites with like neighbours, and to about 0.03 electron. In our tests an imbalance of under 0.2 electron followed the gradient poorly.", "Where the asymmetry is near 1, Vzz's sign and axis say little.", "The remaining notes are on the crystal's structure and ground state.", "The magnetic order is undecided, since the lowest states are too close to rank with confidence. The spins lie 8.3 Å or more apart and hardly couple, so they would be paramagnetic at all but the lowest temperatures.", "The gap depends on the order: in r²SCAN+U and on the same k-points, another state, with opposed spins and no net moment, has a gap that is 0.08 eV wider.", "The electrons with a U may settle in several states, and this is the lowest that a search found in this cell."]}, "run_times": {"this_property": ["r²SCAN+U single point with electric field gradients (10 atoms, 128 k-points, spin-polarised): 25 s on 16 vCPUs (Intel Xeon).", "r²SCAN+U single point (10 atoms, 128 k-points, spin-polarised): 47 s on 16 vCPUs (Intel Xeon).", "Together these used 19 vCPU-minutes."]}}